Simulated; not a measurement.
{"formula": "AgHg2AlS4", "space_group": "I-42m", "property": "point defect", "of": {"defect": "Hg on Al's site"}, "method": {"name": "r²SCAN supercell at one k-point, searched from several starting structures in PBEsol, corrected for its size, and set against HSE06's band edges", "program": "VASP 6.6.1, with our DFT code for the band edges and the permittivity, and pydefect 0.10.1 for the correction", "known_error": "This sort of defect wasn't checked systematically, but donors' levels deeper than 0.1 eV were 0.4 eV from measured ones on average, and anion vacancies' 0.6 eV; formation energies were 0.5 eV off for Schottky and Frenkel pairs, nearly all in halides, and a like calculation of neutral oxygen vacancies was 0.8 eV off."}, "notes": ["Charges from +3 to −1 were calculated, in a supercell of 48 atoms whose images lie 10.8 Å apart. There, at one mean-value k-point, away from Γ, VASP relaxed 18 defect structures with PBEsol, and then, with r²SCAN, the best at each charge that the defect held. A relaxation stops, often at its first step in the second functional, once it is predicted to gain under 4 meV more in the first or 8 meV in the second, and that gain is counted. One that runs out of steps may have up to 50 meV left. The size correction (after Kumagai and Oba) uses a static permittivity of 12.3 to 17.8 by axis.", "The remaining notes are on the crystal's structure and ground state.", "r²SCAN puts Cu's and Ag's filled d levels too high, so such a compound's gap is typically 0.6 to 1.1 eV too narrow, and can close."], "caution": "Some of these results are doubtful; see the notes after them.", "values": {"host_band_gap_eV": 1.57, "stable_charges": [1, 0, -1], "transition_levels": [{"charges": "+1/0", "above_valence_band_eV": 0.36, "below_conduction_band_eV": 1.2}, {"charges": "0/-1", "above_valence_band_eV": 0.69, "below_conduction_band_eV": 0.88}], "formation_energy_with_fermi_level_at_valence_band_top_eV": {"+1": 0.61, "0": 0.97, "-1": 1.66}, "formation_energy_with_fermi_level_in_mid_gap_eV": 0.87, "growth_for_these_energies": {"favours_the_defect": "most", "chemical_potentials_from_elements_at_0_K_eV": {"Hg": -0.45, "Al": -3.41}, "in_equilibrium_with": ["the phases into which the crystal would decompose, in its place", "solid HgS from the Materials Project", "solid AgAlS₂ from the Materials Project", "solid AgS₂ (structure by analogy)", "solid Ag₂HgS₂ from Alexandria"]}, "opposite_growth": {"chemical_potentials_from_elements_at_0_K_eV": {"Hg": 0.0, "Al": -2.5}, "in_equilibrium_with": ["the phases into which the crystal would decompose, in its place", "elemental Hg", "solid HgS from the Materials Project", "solid HgAl₂S₄ from the Materials Project"], "adds_to_formation_energy_eV": 0.46}, "unpaired_electrons": {"+1": 0, "0": 1, "-1": 0}}, "structure": {"cell": {"a": 5.837, "c": 11.056}, "sites": [["Ag", "2a", 0, 0, 0], ["Hg", "4d", 0, 0.5, 0.25], ["Al", "2b", 0, 0, 0.5], ["S", "8i", 0.2283, 0.2283, 0.3865]], "relaxed_in": "r²SCAN", "starting_structure": "a calculated one, made by putting other elements into a structure from the Materials Project or the Crystallography Open Database and relaxing it with the learned potential PET-OMat"}, "ground_state": {"method": "r²SCAN", "program": "our DFT code", "energy_above_hull_meV_per_atom": 22, "magnetic_order": "none"}, "notes_on_the_results": {"notes": ["Aligned by the mean electrostatic potential, HSE06's valence-band top lies 0.49 eV below r²SCAN's, and its conduction-band bottom 0.21 eV above r²SCAN's, whose gap is 0.86 eV with the supercell's settings. These values leave out spin–orbit coupling, which narrows the ground state's gap by 0.03 eV. Unless it is said below, a deep level stays put while those edges move, so its depth changes by that edge's shift.", "At a charge of −1, it has 4 S at 2.54 Å, where Al had 4 S at 2.26 Å. At a charge of 0, with one unpaired electron, it has 4 S at 2.54 Å, where Al had 4 S at 2.26 Å. At a charge of +1, it has 3 S at 2.37 to 2.84 Å, where Al had 4 S at 2.26 Å (of which 1 S is now 2.98 Å away), and lies 1.3 Å off the site, and one S atom has moved 0.9 Å off its site, and two S have formed a bond of 2.10 Å.", "These energies put the crystal 22 meV per atom above its competing phases of other formulas, which is within the functional's error, so it is taken as level with them, which narrows the chemical potentials' range or fixes them.", "The following capture's numbers are only for information, and aren't settled, since its level may in truth be shallow. At a charge of 0 the defect can capture an electron from the conduction-band bottom, which frees 0.88 eV. The atoms then move, by 1.4 amu^½ Å in mass-weighted distance, and give 0.14 eV to phonons, so the emission peaks at 0.74 eV. Of that relaxation, 0.12 eV is the correction for the cell's size, mostly for the ions' polarisation beyond it. The motion and its forces are only those within the cell. They relax too little within the cell for the phonons' energy to be told from noise, but by a classical estimate the band is 0.20 eV wide at half its height at 300 K. As it came, that energy is 29 meV, for a Huang–Rhys factor of 5.0, which is only for information. The two states' parabolas cross 0.94 eV up, which is the classical barrier to capture without light. Any error in HSE06's gap passes into these energies.", "The level (+1/0) lies inside r²SCAN's own valence band, and would leave the gap if it moved with that edge to HSE06's. The depth of the level (0/−1) is nearly all the valence-band top's move to HSE06's and the size correction, so it may in truth be shallow. This Hg has no valence electron left to give once the defect's charge is −1, so at +1 the further holes are on the host's atoms. Only the nearest neighbours are listed, so longer bonds may be left out."]}, "run_times": {"this_property": ["Our DFT code, HSE06 single point with band energies (8 atoms, 75 k-points, bands at 2 k-points): 39 s on 16 vCPUs (AMD EPYC).", "Our DFT code, r²SCAN single point with band energies (8 atoms, 5×5×5 k-mesh, bands at 4 k-points): 10 s on 4 vCPUs (AMD EPYC).", "Our DFT code, r²SCAN DFPT Γ-point phonons, permittivity and Born charges with their ground state (8 atoms, 147 k-points, 8×8×8 k-mesh for the density and further k-points of its own for the field's response): 38 s on 16 vCPUs (AMD EPYC).", "Our DFT code, r²SCAN DFPT Γ-point phonons with their ground state (8 atoms, 432 k-points): 45 s on 16 vCPUs (AMD EPYC).", "pydefect, finite-size charge corrections, 21 runs: 2 to 4 s each on 4 vCPUs, summing to 47 s.", "Its runs, timed or not, include those on the perfect crystal, and any on an element, but not those behind its hull of competing phases."]}}